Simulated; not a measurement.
{"formula": "C28H22CuF12N8OP2", "space_group": "C2", "property": "magnetic ground state among collinear orders", "method": {"name": "r²SCAN+rVV10", "program": "dft", "known_error": "On insulators without a U in our tests, it told rightly whether a magnet has a net moment or is an antiferromagnet in 124 of 135, missed measured ordered moments by 0.4 μB on average, and gave an order to 9 of 22 that really have none. Its competing phases and elements may have used any of our builds. Put on one zero, their energies agreed within 0.13 meV per atom in nine of ten, but about one magnetic run in fifty ended in another state."}, "notes": ["The moments are spins alone, and a site's is that within a sphere whose radius is about 0.4 of its atom's shortest bond.", "A label such as N1 counts that element's sites, in the structure's order.", "r²SCAN binds monovalent Cu in oxides too weakly against divalent Cu and the metal, by about 0.1 eV for each Cu atom in our test against measurement. So it makes Cu₂O unstable against CuO and Cu, though the real one is stable.", "Without a U, the gap in r²SCAN+rVV10 of a compound with moments on an open d shell can be several times too narrow."], "caution": "Some of these results are doubtful; see the notes after them.", "structure": {"cell": {"a": 21.216, "b": 8.016, "c": 8.678, "beta": 93.83}, "sites": [["Cu", "2a", 0, -0.0031, 0], ["C", "4c", 0.0316, 0.1722, 0.2978], ["C", "4c", 0.0721, 0.2574, 0.4023], ["C", "4c", 0.0968, 0.785, 0.4792], ["C", "4c", 0.1034, 0.7127, 0.3361], ["C", "4c", 0.1153, 0.0857, 0.1591], ["C", "4c", 0.1323, 0.0128, 0.0131], ["C", "4c", 0.1367, 0.2488, 0.3866], ["C", "4c", 0.1468, 0.8969, 0.7265], ["C", "4c", 0.1511, 0.8301, 0.5692], ["C", "4c", 0.1639, 0.6894, 0.2876], ["C", "4c", 0.1589, 0.159, 0.2649], ["C", "4c", 0.1936, 0.9862, 0.9703], ["C", "4c", 0.201, 0.9275, 0.8242], ["C", "4c", 0.2151, 0.7418, 0.384], ["P", "4c", 0.1229, 0.4392, 0.8414], ["O", "2a", 0, 0.7253, 0], ["N", "4c", 0.0528, 0.0894, 0.1785], ["N", "4c", 0.083, 0.9792, 0.9131], ["N", "4c", 0.0889, 0.9225, 0.7736], ["N", "4c", 0.2095, 0.8104, 0.5221], ["H", "4c", 0.019, 0.1708, 0.6934], ["H", "4c", 0.0345, 0.6553, 0.9722], ["H", "4c", 0.0511, 0.8037, 0.5242], ["H", "4c", 0.0538, 0.3304, 0.4941], ["H", "4c", 0.0621, 0.6756, 0.2638], ["H", "4c", 0.1712, 0.6328, 0.177], ["H", "4c", 0.1696, 0.314, 0.466], ["H", "4c", 0.2091, 0.1506, 0.2508], ["H", "4c", 0.234, 0.0106, 0.05], ["H", "4c", 0.2471, 0.9046, 0.7826], ["H", "4c", 0.2371, 0.2278, 0.6522], ["F", "4c", 0.0659, 0.3625, 0.9332], ["F", "4c", 0.0724, 0.5132, 0.7121], ["F", "4c", 0.1183, 0.6115, 0.9408], ["F", "4c", 0.1279, 0.2691, 0.7438], ["F", "4c", 0.1733, 0.3675, 0.9732], ["F", "4c", 0.1803, 0.5187, 0.7525]], "relaxed_in": "r²SCAN+rVV10", "starting_structure": "a measured one from the Crystallography Open Database"}, "values": {"magnetic_order": "ferromagnetic", "kind_of_order_is_decided_in_this_method": false, "net_moment_μB_per_formula_unit": 1.0, "magnetisation_T": 0.016, "site_moments_μB": {"Cu": 0.63, "N1": 0.04, "N2": 0.06}}, "ground_state": {"method": "r²SCAN+rVV10", "program": "dft", "energy_above_hull_meV_per_atom": 230}, "notes_on_the_results": {"notes": ["Its volume ends 7% smaller than in the measured structure from which it began. The calculation leaves out thermal and zero-point expansion.", "The magnetic order is undecided, since the lowest states are too close to rank with confidence. One of them has opposed spins and no net moment, and the values are for another. The spins lie 8.0 Å or more apart and hardly couple, so they would be paramagnetic at all but the lowest temperatures.", "This is the lowest state found from seven collinear starts. With the full k-points, and relaxed only where that promised a gain, the best other state, in which the share of Cu–Cu pairs that are opposed is none at 8.02 Å, all at 8.68 Å and none at 11.34 Å, lies within 0.1 meV per Cu of it."]}}